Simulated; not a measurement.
{"formula": "K3NpSn2Se6", "space_group": "C2/m", "property": "altermagnetism and spin splitting", "method": {"name": "r²SCAN+rVV10", "program": "dft", "known_error": "Its classing of a given order agreed with a second analysis for all 137 antiferromagnets in our tests, so it is as sure as the calculated order and structure."}, "notes": ["These values belong to the calculated collinear order, which may well not be the real one, and another order would have others.", "The values leave out spin–orbit coupling.", "The remaining notes are on the crystal's structure and ground state.", "A partly filled 5f shell has several states in r²SCAN, and a calculation can end in one that is up to 0.1 eV per atom above the lowest, with another gap and another ranking of the magnetic orders.", "The moments on neptunium are the spins alone, without the orbital moment, which opposes the spin and is usually as large or larger. The real moments on neptunium, and their order, may be quite different, or they may vanish.", "r²SCAN+rVV10 can give a metal moments that are too large, or that the real one lacks, and can choose the wrong order."], "structure": {"cell": {"a": 7.373, "b": 12.769, "c": 7.857, "beta": 108.15}, "sites": [["K", "2a", 0, 0, 0], ["K", "4g", 0, 0.3281, 0], ["Np", "2d", 0, 0.5, 0.5], ["Sn", "4h", 0, 0.1658, 0.5], ["Se", "4i", 0.2471, 0, 0.7075], ["Se", "8j", 0.2296, 0.3388, 0.7059]], "relaxed_in": "r²SCAN+rVV10", "starting_structure": "a calculated one from the Alexandria database"}, "values": {"is_altermagnet": false, "largest_spin_moment_within_a_sphere_μB": 3.08}, "ground_state": {"method": "r²SCAN+rVV10", "program": "dft", "energy_above_hull_meV_per_atom": 26, "magnetic_order": "antiferromagnetic"}, "notes_on_the_results": {"notes": ["In the calculated order, spins are opposed in 2/3 of the Np–Np pairs at 7.37 Å and in none at 7.86 Å. The real crystal's pattern can be another.", "It isn't an altermagnet, since a translation takes one spin's atoms to the other's, which makes the two spins' bands the same at every k-point. None of the orders that were searched is one.", "The remaining notes are on the crystal's structure and ground state.", "The ground state's Fermi level lies about 0.4 eV below a gap of about 0.4 eV, with 2 holes between them for every 24 atoms. r²SCAN puts the filled 5f levels of neptunium too high and the empty ones too low, which can close a gap."]}}